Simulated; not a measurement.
{"material": "amorphous SiO₂/largely crystalline HfO₂ with an oxide layer of 50% Tm and 50% Zr", "family": "dipole layers between amorphous silica and largely crystalline hafnia", "design": {"dopant": "Tm", "codopant": "Zr", "share": 50}, "added_cations_1e14_per_cm2": {"Tm": 3.63, "Zr": 3.63}, "method": "Learned potentials made this structure. NEP89 quenched the two films, and PET-MAD relaxed them, and then, with every mass set to 25 u, melted the middle of the stack at 5000 K, held it at 3200 K for 4.5 ps, cooled it to 1400 K in 9 ps and then to 100 K, and relaxed it. r²SCAN in our DFT code at 500 eV (PAW, Γ point, dipole correction) then relaxed it for up to 12 steps, towards 0.12 eV/Å. Atoms tagged 0 stayed where the potentials put them, and those tagged 2 moved as one body. The undoped stacks' and crystalline oxides' values were calculated beforehand in our DFT code, with the same PAW files. A threshold shift is the vacuum step of a blank, which is the same stack with a layer of HfO₂, less this stack's. The learned potential is poor for open 4f shells, so it melted Lu in place of Tm, and only the DFT relaxation tells the two apart. There Tm is trivalent, with its 4f electrons held in the core, so their levels are left out of the gap.", "check_against_measurements": "This method missed its check: for six elements, differences between mean shifts were 0.32 V off, where 0.25 was allowed and predicting no change gives 0.44. That supports a large change's direction, and not its size. The other quantities are unchecked. No measured shift was compared for Tm. No measured shift was compared for Zr.", "limits": "There is no silicon channel, gate metal or fixed charge, and the layer was put at the interface by hand. The potentials have no explicit long-range electrostatics. PET-MAD's energies favour large dipoles more than r²SCAN's do, so it probably exaggerates differences between layers. The slab's free faces can set its gap. The melt's height is fixed by an assumed volume for each oxide, which the added thickness mostly repeats.", "note": "This is one small glass. Its step scatters from glass to glass by 0.6 to 1.2 V, depending on the layer, so only the mean of many is a prediction. A state's shares are as our DFT code divides it among the atoms, and another division would give other shares.", "caution": "Some of these results are doubtful; see the notes after them.", "zero_of_the_shifts": "The blank only adds HfO₂ to HfO₂, which should shift nothing, yet its vacuum step lies 0.26 ± 0.05 V from that of the stack with no layer, for an unknown cause. So the zero of these shifts is unsure by about that much, and those from the blank were mostly more negative than the measured ones. This layer's mean shift is negative from the blank and positive from the stack with no layer, so the calculation doesn't show which way it moves a threshold.", "threshold_shift_of_all_cells_V": {"mean": -0.135, "standard_error": 0.071, "cells": 128, "mean_from_the_stack_with_no_layer": 0.13}, "r2SCAN": {"vacuum_step_hafnia_less_silica_eV": -0.976, "slab_gap_eV": 4.515, "highest_filled_state_shares": {"Si": 0.02, "O": 0.95, "Hf": 0.03, "Zr": 0.0, "Tm": 0.01}, "lowest_empty_state_shares": {"Si": 0.0, "O": 0.41, "Hf": 0.54, "Zr": 0.05, "Tm": 0.0}, "threshold_shift_V": -0.42, "largest_force_left_eV_per_angstrom": 0.087, "dopants": {"Tm": {"effective_coordination_number": 4.87, "oxygen_bond_angstrom": 2.183, "share_of_its_oxygens_on_Si": 0.68, "share_of_its_oxygens_on_Hf": 0.26}, "Zr": {"effective_coordination_number": 4.64, "oxygen_bond_angstrom": 2.031, "share_of_its_oxygens_on_Si": 0.28, "share_of_its_oxygens_on_Hf": 0.56}}, "Si_O_Si_bridges": 41, "oxygens_on_one_Si": 14, "O_O_bonds": 0}, "structure_from_the_learned_potentials": {"cell_angstrom": [10.5, 10.5, 29.0], "elements": "Si O O Si O O O O O O O O O O Si O O O O Si O Si O Si O O O Si O O Si O Si Si O O O O O Si O O Si Si Si Si Si O O O O O O Si Si O O O Si Si Si Si O O O O O O Si Si O O O O Hf O O Hf Hf O O Hf O O O O O Hf Hf O O Hf Hf O O Hf O O O O O Hf O O O Hf Hf Hf O O Hf O O O Hf O O O O O O O O Hf O Hf Hf Hf Hf O O O O O O O O Hf Hf Hf Hf O O O Zr Tm O O O O O Tm Tm Zr Zr O Zr O O O O O O O O Tm", "tags": "1001111100110100100000001010110110011001000101000001100100111100111110012212212222211111122211212111212122211212122211221122112121112212122211111111111111111111111111", "positions_angstrom": [[5.374, 5.163, 9.801], [6.033, 1.217, 6.239], [3.886, 8.082, 8.555], [4.541, 3.464, 15.092], [1.988, 0.368, 12.691], [0.86, 6.233, 11.784], [10.328, 0.566, 9.504], [6.666, 4.298, 10.519], [4.447, 2.524, 7.965], [1.002, 2.716, 5.202], [4.137, 2.95, 12.07], [7.834, 2.251, 11.316], [8.086, 0.843, 7.924], [1.566, 7.851, 9.755], [3.244, 1.565, 8.495], [6.092, 9.52, 7.771], [1.584, 3.764, 11.337], [9.304, 9.105, 7.973], [6.905, 5.936, 5.967], [1.547, 9.244, 5.806], [5.449, 5.414, 8.218], [9.769, 4.477, 8.434], [0.288, 3.91, 7.334], [2.596, 6.413, 5.929], [7.135, 8.244, 11.903], [10.462, 9.365, 5.526], [10.425, 8.725, 11.622], [6.982, 0.121, 6.941], [8.987, 0.223, 12.513], [5.734, 7.027, 15.39], [2.14, 1.703, 5.817], [9.39, 4.34, 11.501], [4.676, 6.43, 14.289], [4.805, 9.402, 8.742], [7.857, 9.764, 5.873], [8.809, 3.391, 9.147], [4.919, 7.319, 12.876], [8.753, 5.523, 7.744], [1.642, 5.239, 5.331], [3.136, 3.324, 10.929], [5.622, 3.816, 6.066], [9.032, 7.354, 5.91], [8.516, 5.862, 6.18], [7.702, 0.61, 11.584], [4.952, 2.414, 6.415], [2.256, 9.494, 13.472], [9.152, 8.893, 6.338], [4.192, 6.049, 5.909], [2.104, 0.169, 5.265], [2.278, 7.878, 5.224], [9.487, 4.816, 5.319], [2.812, 2.015, 9.969], [2.401, 8.333, 12.265], [5.515, 5.344, 6.582], [2.284, 7.912, 8.306], [5.18, 9.129, 10.392], [2.138, 6.531, 7.484], [2.01, 1.713, 7.453], [8.992, 10.436, 8.921], [1.218, 7.752, 11.341], [0.414, 4.863, 11.079], [8.194, 3.652, 10.601], [3.814, 0.082, 8.333], [1.738, 9.137, 7.409], [0.222, 5.189, 9.514], [1.073, 9.036, 14.498], [3.919, 4.505, 10.077], [6.363, 0.646, 12.469], [5.622, 7.874, 11.436], [0.465, 4.179, 5.744], [3.65, 2.209, 5.467], [5.544, 6.575, 10.504], [7.261, 10.143, 23.732], [2.013, 3.132, 23.749], [7.516, 8.422, 19.706], [2.013, 10.136, 23.737], [4.456, 6.629, 23.798], [2.24, 8.379, 19.583], [5.886, 3.132, 22.258], [9.7, 3.136, 23.795], [7.26, 3.139, 23.725], [0.64, 10.137, 22.265], [9.702, 6.639, 23.789], [1.224, 4.186, 17.834], [7.912, 10.295, 10.194], [8.664, 6.766, 19.677], [0.885, 6.616, 16.548], [4.974, 3.141, 18.373], [7.642, 4.936, 19.681], [2.013, 6.639, 23.748], [4.457, 3.127, 23.793], [0.642, 3.138, 22.274], [2.242, 4.895, 19.558], [8.764, 8.664, 17.821], [10.026, 4.887, 21.98], [4.955, 10.247, 18.272], [2.049, 8.384, 21.786], [0.895, 10.088, 20.156], [3.742, 1.369, 18.021], [6.196, 1.439, 18.211], [7.297, 8.386, 21.78], [9.901, 6.819, 17.938], [10.024, 8.388, 21.974], [0.873, 6.578, 19.679], [2.052, 4.889, 21.792], [8.555, 8.387, 23.362], [3.305, 1.379, 23.371], [7.534, 1.426, 19.68], [3.412, 6.662, 20.001], [7.299, 4.894, 21.776], [2.39, 1.377, 19.615], [4.456, 10.129, 23.796], [8.678, 3.141, 19.972], [9.702, 10.137, 23.788], [8.552, 1.387, 23.359], [7.296, 1.388, 21.774], [3.612, 8.273, 17.903], [6.154, 6.707, 20.211], [10.025, 1.39, 21.976], [4.769, 1.38, 21.974], [3.42, 3.189, 19.772], [6.161, 4.992, 18.369], [4.774, 4.883, 21.983], [3.305, 8.379, 23.371], [6.177, 3.124, 20.126], [4.839, 6.592, 18.593], [8.552, 4.887, 23.363], [7.112, 8.192, 16.258], [5.887, 10.133, 22.263], [0.888, 3.179, 20.155], [7.612, 4.024, 13.887], [9.119, 6.722, 13.531], [2.049, 1.392, 21.786], [4.773, 8.381, 21.98], [7.592, 9.183, 14.577], [7.262, 6.638, 23.742], [8.678, 10.137, 19.975], [0.643, 6.638, 22.271], [5.892, 6.633, 22.268], [3.308, 4.88, 23.376], [10.149, 3.05, 18.553], [6.122, 10.098, 20.025], [4.953, 4.784, 14.08], [3.55, 5.13, 17.941], [8.722, 8.527, 13.006], [2.244, 8.205, 16.072], [2.948, 3.464, 15.192], [0.927, 8.708, 17.969], [5.165, 2.096, 14.433], [6.21, 8.144, 18.151], [8.944, 1.414, 18.097], [6.106, 2.981, 12.746], [5.473, 10.48, 14.404], [10.124, 10.24, 18.544], [8.834, 5.214, 14.754], [0.085, 4.346, 15.107], [1.774, 4.84, 15.991], [9.19, 4.84, 18.158], [5.746, 9.876, 16.401], [3.179, 6.475, 15.008], [3.598, 9.494, 14.418], [8.449, 6.594, 16.315], [3.406, 10.072, 19.75], [0.94, 1.342, 18.22], [5.277, 3.574, 16.479], [0.344, 0.369, 11.494]]}, "structure_after_r2SCAN": {"cell_angstrom": [10.5, 10.5, 29.0], "elements": "Si O O Si O O O O O O O O O O Si O O O O Si O Si O Si O O O Si O O Si O Si Si O O O O O Si O O Si Si Si Si Si O O O O O O Si Si O O O Si Si Si Si O O O O O O Si Si O O O O Hf O O Hf Hf O O Hf O O O O O Hf Hf O O Hf Hf O O Hf O O O O O Hf O O O Hf Hf Hf O O Hf O O O Hf O O O O O O O O Hf O Hf Hf Hf Hf O O O O O O O O Hf Hf Hf Hf O O O Zr Tm O O O O O Tm Tm Zr Zr O Zr O O O O O O O O Tm", "tags": "1001111100110100100000001010110110011001000101000001100100111100111110012212212222211111122211212111212122211212122211221122112121112212122211111111111111111111111111", "positions_angstrom": [[5.365, 5.207, 9.801], [6.033, 1.217, 6.239], [3.886, 8.082, 8.555], [4.448, 3.583, 14.979], [1.984, 0.473, 12.573], [0.821, 6.335, 11.752], [10.369, 0.598, 9.427], [6.648, 4.311, 10.494], [4.447, 2.524, 7.965], [1.002, 2.716, 5.202], [4.085, 2.987, 12.047], [7.888, 2.319, 11.335], [8.086, 0.843, 7.924], [1.532, 7.878, 9.723], [3.244, 1.565, 8.495], [6.092, 9.52, 7.771], [1.557, 3.842, 11.316], [9.304, 9.105, 7.973], [6.905, 5.936, 5.967], [1.547, 9.244, 5.806], [5.449, 5.414, 8.218], [9.769, 4.477, 8.434], [0.288, 3.91, 7.334], [2.596, 6.413, 5.929], [7.146, 8.317, 11.876], [10.462, 9.365, 5.526], [10.396, 8.861, 11.554], [6.982, 0.121, 6.941], [8.951, 0.313, 12.553], [5.631, 7.13, 15.339], [2.14, 1.703, 5.817], [9.375, 4.442, 11.481], [4.596, 6.532, 14.221], [4.805, 9.402, 8.742], [7.857, 9.764, 5.873], [8.826, 3.393, 9.163], [4.879, 7.43, 12.824], [8.753, 5.523, 7.744], [1.642, 5.239, 5.331], [3.102, 3.384, 10.904], [5.622, 3.816, 6.066], [9.032, 7.354, 5.91], [8.516, 5.862, 6.18], [7.701, 0.684, 11.579], [4.952, 2.414, 6.415], [2.179, 9.596, 13.362], [9.152, 8.893, 6.338], [4.192, 6.049, 5.909], [2.104, 0.169, 5.265], [2.278, 7.878, 5.224], [9.487, 4.816, 5.319], [2.787, 2.074, 9.944], [2.374, 8.425, 12.192], [5.515, 5.344, 6.582], [2.284, 7.912, 8.306], [5.179, 9.168, 10.376], [2.138, 6.531, 7.484], [2.01, 1.713, 7.453], [9.02, 10.451, 8.901], [1.164, 7.856, 11.297], [0.399, 4.956, 11.059], [8.196, 3.716, 10.601], [3.814, 0.082, 8.333], [1.738, 9.137, 7.409], [0.219, 5.233, 9.485], [0.933, 9.164, 14.325], [3.898, 4.579, 10.081], [6.314, 0.746, 12.375], [5.641, 7.929, 11.413], [0.465, 4.179, 5.744], [3.65, 2.209, 5.467], [5.598, 6.614, 10.494], [7.107, 10.351, 23.575], [1.859, 3.34, 23.592], [7.382, 8.62, 19.564], [1.859, 10.344, 23.58], [4.302, 6.836, 23.641], [2.103, 8.586, 19.431], [5.731, 3.34, 22.101], [9.546, 3.343, 23.638], [7.106, 3.347, 23.568], [0.486, 10.345, 22.108], [9.548, 6.847, 23.632], [1.103, 4.369, 17.718], [7.975, 10.358, 10.208], [8.527, 6.967, 19.525], [0.771, 6.763, 16.414], [4.833, 3.353, 18.245], [7.508, 5.134, 19.533], [1.859, 6.847, 23.591], [4.302, 3.334, 23.636], [0.488, 3.346, 22.117], [2.104, 5.089, 19.422], [8.636, 8.852, 17.67], [9.871, 5.094, 21.823], [4.819, 10.465, 18.133], [1.895, 8.592, 21.628], [0.75, 10.285, 19.994], [3.6, 1.587, 17.887], [6.056, 1.642, 18.067], [7.143, 8.594, 21.623], [9.779, 7.004, 17.805], [9.87, 8.596, 21.817], [0.733, 6.785, 19.52], [1.898, 5.097, 21.635], [8.401, 8.595, 23.205], [3.151, 1.587, 23.214], [7.4, 1.628, 19.525], [3.271, 6.863, 19.849], [7.145, 5.102, 21.619], [2.241, 1.589, 19.466], [4.302, 10.337, 23.639], [8.542, 3.338, 19.824], [9.548, 10.345, 23.631], [8.398, 1.595, 23.202], [7.142, 1.595, 21.617], [3.479, 8.46, 17.756], [6.01, 6.913, 20.06], [9.87, 1.598, 21.818], [4.615, 1.588, 21.817], [3.28, 3.397, 19.645], [6.037, 5.203, 18.221], [4.62, 5.091, 21.826], [3.151, 8.586, 23.214], [6.043, 3.339, 19.972], [4.702, 6.791, 18.445], [8.398, 5.094, 23.206], [7.009, 8.341, 16.161], [5.732, 10.34, 22.106], [0.743, 3.378, 20.006], [7.559, 4.146, 13.806], [9.118, 6.81, 13.455], [1.895, 1.599, 21.629], [4.618, 8.588, 21.823], [7.49, 9.308, 14.482], [7.108, 6.846, 23.584], [8.541, 10.34, 19.815], [0.489, 6.845, 22.114], [5.737, 6.841, 22.111], [3.154, 5.088, 23.219], [10.004, 3.245, 18.403], [5.982, 10.298, 19.869], [4.87, 4.896, 13.964], [3.427, 5.304, 17.799], [8.734, 8.63, 12.999], [2.115, 8.358, 15.951], [2.856, 3.582, 15.087], [0.809, 8.916, 17.795], [5.112, 2.209, 14.364], [6.078, 8.328, 18.019], [8.8, 1.616, 17.948], [6.078, 3.076, 12.679], [5.372, 10.574, 14.285], [9.98, 10.444, 18.381], [8.761, 5.334, 14.7], [0.004, 4.457, 15.019], [1.695, 4.983, 15.886], [9.056, 5.033, 18.01], [5.638, 10.048, 16.285], [3.087, 6.595, 14.899], [3.465, 9.584, 14.374], [8.353, 6.772, 16.194], [3.264, 10.276, 19.59], [0.804, 1.544, 18.071], [5.185, 3.754, 16.357], [0.285, 0.567, 11.456]]}, "notes_on_the_results": {"known_limit": "Where our DFT code holds a lanthanide's 4f shell in the core, it uses pslibrary's PAW files with an added f projector. That projector was set by agreement with VASP, so a repeat in VASP isn't wholly independent. "}, "run_times": ["melt and quench of 2 cells with the learned potential PET-MAD, 64 runs (166 atoms): 2,627 to 6,850 s each on 4 vCPUs (AMD EPYC, Intel Xeon).", "r²SCAN relaxation in our DFT code, 128 runs (166 atoms): 137 to 1,995 s each on 16 vCPUs (AMD EPYC, Intel Xeon).", "HSE06 single point in our DFT code, 4 runs (166 atoms): 693 to 1,357 s each on 16 vCPUs (AMD EPYC, Intel Xeon)."]}